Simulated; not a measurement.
{"formula": "Sc5Si3", "space_group": "I4/mcm", "property": "relaxed structure and formation energy", "method": {"name": "r²SCAN", "program": "dft", "known_error": "On alloys and other crystals with few anions or none in our tests, it missed measured formation enthalpies by 0.05 eV per atom and volumes by 1.5% on average. Its competing phases and elements may have used one too. Put on one zero, their energies agreed within 0.13 meV per atom in nine of ten, but about one magnetic run in fifty ended in another state."}, "notes": ["A learned potential took the relaxation's first steps, and DFT finished it. No distortion of lower symmetry was looked for, except any that an order of spins or orbitals brings, so the crystal may be unstable against one.", "The hull is built from a list of measured and predicted phases of these elements, in the same method. Most of those were relaxed by a learned potential and then loosely by DFT, which in a few left the potential's cell as it was.", "In our tests the cohesive energies of 22 transition metals missed by 0.4 eV per atom on average, and a compound carries its elements' errors in proportion.", "The states at the Fermi level are averaged over about 0.1 eV.", "A label such as Sc1 counts that element's sites, in the structure's order.", "The formation energy is relative to hcp Sc (ferromagnetic in r²SCAN, unlike the real metal; the moments lower that metal by about 40 meV per Sc atom) and diamond Si."], "caution": "Some of these results are doubtful; see the notes after them.", "structure": {"cell": {"a": 10.64, "c": 5.433}, "sites": [["Sc", "4b", 0, 0.5, 0.25], ["Sc", "16k", 0.0821, 0.2152, 0], ["Si", "4a", 0, 0, 0.25], ["Si", "8h", 0.1591, 0.6591, 0]], "relaxed_in": "r²SCAN", "before_relaxation": {"source": "a calculated one from the Alexandria database", "space_group": "I4/mcm", "cell": {"a": 10.645, "c": 5.42}, "sites": [["Sc", "4b", 0, 0.5, 0.25], ["Sc", "16k", 0.0821, 0.2151, 0], ["Si", "4a", 0, 0, 0.25], ["Si", "8h", 0.1596, 0.6596, 0]]}}, "values": {"formation_energy_eV_per_atom": -0.757, "energy_above_hull_meV_per_atom": 52, "cohesive_energy_eV_per_atom": 5.03, "band_gap_eV": 0.0, "states_at_fermi_level_per_eV_per_atom": 0.74, "unenhanced_sommerfeld_coefficient_mJ_per_K2_per_mol_of_atoms": 1.74, "density_g_per_cm3": 3.34, "volume_Å3_per_atom": 19.22, "magnetic_order": "ferromagnetic", "kind_of_order_is_decided_in_this_method": true, "net_moment_μB_per_formula_unit": 1.93, "dimensions_of_bonding": 3, "is_polar": false, "nearest_neighbours_Å": {"Sc–Sc": 2.72, "Si–Si": 2.72, "Sc–Si": 2.75}, "neighbours": {"Sc1": "10 Sc (2 at 2.72 and 8 at 3.43 Å) and 4 Si at 2.75 Å", "Sc2": "6 Si at 2.80 to 3.14 Å and 9 Sc at 3.05 to 3.47 Å", "Si1": "2 Si at 2.72 Å and 8 Sc at 2.80 Å", "Si2": "10 Sc at 2.75 to 3.14 Å"}, "lowest_mixture_of_other_formulas": [{"formula": "Sc3Si2", "space_group": "P4/mbm", "share_of_atoms": 0.938, "formation_energy_eV_per_atom": -0.768, "structure_is_from": "OQMD"}, {"formula": "Sc", "share_of_atoms": 0.062}], "energy_above_that_mixture_meV_per_atom": -37}, "measured": ["Measured on Sc5Si3 (P63/mcm): band gap 0 eV (metallic, no gap).", "Measured on Sc5Si3 (Mn5Si3 type, P63/mcm): density 3.3 g/cm³.", "Measured on Sc5Si3 (P63/mcm): formation enthalpy -719.1 kJ/mol, or -0.9316 eV/atom (solute-solvent drop calorimetry at 1473 K).", "Measured on Sc5Si3 (P63/mcm): formation enthalpy -719.1 kJ/mol (solute-solvent drop calorimetry at 1473 K)."], "notes_on_the_results": {"notes": ["The crystal lies 52 meV per atom above another structure of this formula, one from the Materials Project in space group P6_3/mcm. That structure has a formation energy of −0.810 eV per atom and 19.7 Å³ per atom, and is listed with 16 atoms in its primitive cell. On its own mesh of k-points, that structure's gap is zero in r²SCAN.", "DFT often gives a metal weak moments that the real one lacks, so this one's may not be real."]}, "run_times": {"relaxation_and_ground_state": ["The learned potential PET-MAD, first guess at the structure, which DFT may not use (16 atoms): 15 s on 4 vCPUs (AMD EPYC).", "r²SCAN single point, 2 runs (16 atoms): 12 s (160 k-points, light settings) and 16 s (45 k-points, spin-polarised) on 4 vCPUs (AMD EPYC).", "r²SCAN single point, 12 runs (spin-polarised): from 10 s (16 atoms, 160 k-points, light settings) to 39 s (32 atoms, 160 k-points) on 16 vCPUs (AMD EPYC), summing to 5.3 min.", "r²SCAN relaxation (16 atoms, 160 k-points, spin-polarised, 5 steps): 22 s on 16 vCPUs (AMD EPYC).", "r²SCAN single point with band energies (16 atoms, 320 k-points, bands at 84 k-points, spin-polarised): 32 s on 16 vCPUs (AMD EPYC).", "Together these used 1.7 vCPU-hours."]}}